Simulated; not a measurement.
{"formula": "C15H14ClN5O4", "space_group": "C2/c", "property": "relaxed structure and formation energy", "method": {"name": "r²SCAN+rVV10", "program": "dft", "known_error": "On molecular and organic crystals with hydrogen in our tests, none with a Hubbard U, it put 14 formation energies 0.1 eV per atom below their measured enthalpies, and made volumes 5% too small, on average. Its competing phases and elements may have used any of our builds. Put on one zero, their energies agreed within 0.13 meV per atom in nine of ten, but about one magnetic run in fifty ended in another state."}, "notes": ["The hull is built from a list of measured and predicted phases of these elements, in the same method. Most of those were relaxed by a learned potential and then loosely by DFT, which in a few left the potential's cell as it was.", "The formation energy leaves out zero-point energy, which matters with so much hydrogen, and in our tests those of compounds rich in N–H bonds lay 0.06 to 0.19 eV per atom below their measured enthalpies.", "The cohesive energy is relative to free atoms, and not to free molecules.", "An organic compound can lie far above the hull and still keep, since its bonds change only over high barriers.", "The groups are judged by their atoms' distances, and leave out bonds to metals.", "A label such as C1 counts that element's sites, in the structure's order.", "The formation energy is relative to graphite, H₂ molecules, O₂ molecules, N₂ molecules and Cl₂ molecules.", "Our list of phases has no other structure of this formula, so none was compared.", "In a crystal of molecules, the gap in r²SCAN+rVV10 was typically 35 to 45% narrower than by G₀W₀ in our tests."], "structure": {"cell": {"a": 10.505, "b": 19.298, "c": 7.609, "beta": 108.02}, "sites": [["C", "4e", 0, 0.2192, 0.25], ["C", "8f", 0.0939, 0.112, 0.1941], ["C", "8f", 0.0938, 0.1841, 0.1907], ["C", "8f", 0.1559, 0.105, 0.6891], ["C", "8f", 0.1528, 0.4134, 0.4102], ["C", "8f", 0.1759, 0.4838, 0.4076], ["C", "8f", 0.2129, 0.006, 0.1421], ["C", "8f", 0.239, 0.3676, 0.3616], ["H", "4e", 0, 0.0237, 0.25], ["H", "4e", 0, 0.2754, 0.25], ["H", "8f", 0.069, 0.3942, 0.4508], ["H", "8f", 0.0883, 0.1392, 0.7297], ["H", "8f", 0.1116, 0.4785, 0.9439], ["H", "8f", 0.1682, 0.2109, 0.1447], ["H", "8f", 0.2263, 0.312, 0.3645], ["H", "8f", 0.2585, 0.1071, 0.1138], ["O", "8f", 0.0794, 0.3517, 0.9008], ["O", "8f", 0.0887, 0.2656, 0.6838], ["N", "4e", 0, 0.0776, 0.25], ["N", "8f", 0.1305, 0.0371, 0.6904], ["N", "8f", 0.1882, 0.0766, 0.1421], ["Cl", "4e", 0, 0.6921, 0.25]], "relaxed_in": "r²SCAN+rVV10", "before_relaxation": {"source": "a measured one from the Crystallography Open Database", "space_group": "C2/c", "cell": {"a": 10.656, "b": 19.538, "c": 7.816, "beta": 105.62}, "sites": [["C", "4e", 0, 0.2173, 0.25], ["C", "8f", 0.0933, 0.1119, 0.1982], ["C", "8f", 0.0941, 0.1828, 0.1958], ["C", "8f", 0.1534, 0.1035, 0.6858], ["C", "8f", 0.1568, 0.4152, 0.4053], ["C", "8f", 0.1793, 0.484, 0.4009], ["C", "8f", 0.2114, 0.0066, 0.147], ["C", "8f", 0.2427, 0.3704, 0.3615], ["H", "4e", 0, 0.035, 0.25], ["H", "4e", 0, 0.266, 0.25], ["H", "8f", 0.078, 0.4041, 0.439], ["H", "8f", 0.095, 0.1323, 0.716], ["H", "8f", 0.13, 0.4849, 0.924], ["H", "8f", 0.154, 0.2029, 0.154], ["H", "8f", 0.226, 0.3238, 0.377], ["H", "8f", 0.237, 0.103, 0.124], ["O", "8f", 0.0753, 0.3499, 0.8878], ["O", "8f", 0.0853, 0.2716, 0.6804], ["N", "4e", 0, 0.0776, 0.25], ["N", "8f", 0.1283, 0.0361, 0.6904], ["N", "8f", 0.1885, 0.0761, 0.1496], ["Cl", "4e", 0, 0.6904, 0.25]]}}, "values": {"formation_energy_eV_per_atom": -0.075, "energy_above_hull_meV_per_atom": 416, "cohesive_energy_eV_per_atom": 4.82, "band_gap_eV": 2.77, "gap_is_direct": true, "least_direct_gap_eV": 2.77, "density_g_per_cm3": 1.65, "volume_Å3_per_atom": 9.4, "magnetic_order": "none", "covalent_groups_of_non_metals_per_formula_unit": {"C15H14N5": 1, "ClO4": 1}, "dimensions_of_bonding": 0, "is_polar": false, "nearest_neighbours_Å": {"H–N": 1.02, "C–H": 1.08, "C–N": 1.33, "O–Cl": 1.44}, "neighbours": {"C1, C3, C5, C6 and C8": "1 H at 1.08 Å and 2 C at 1.38 to 1.40 Å (C–C–C 118 to 121°)", "C2 and C7": "2 N at 1.33 to 1.39 Å and 1 C at 1.39 to 1.40 Å", "C4": "1 H at 1.08 Å, 1 N at 1.34 Å and 1 C at 1.38 Å (N–C–C 124°)", "H1": "1 N at 1.04 Å, facing 2 N at 1.96 Å (N–H···N 127°)", "H2, H3, H4, H5, H6 and H7": "1 C at 1.08 Å", "H8": "1 N at 1.02 Å, facing 1 O at 1.91 Å (N–H···O 166°)", "O1 and O2": "1 Cl at 1.44 to 1.46 Å", "N1 and N3": "1 H at 1.02 to 1.04 Å and 2 C at 1.36 to 1.39 Å (C–N–C 122 to 130°)", "N2": "2 C at 1.33 and 1.34 Å (118° apart)", "Cl": "4 O (2 at 1.44 and 2 at 1.46 Å)"}, "lowest_mixture_of_other_formulas": [{"formula": "NH4CH2O2N", "space_group": "Ibam", "share_of_atoms": 0.353, "formation_energy_eV_per_atom": -0.731, "structure_is_from": "the Materials Project"}, {"formula": "C", "share_of_atoms": 0.34}, {"formula": "NH4Cl", "space_group": "P-43m", "share_of_atoms": 0.154, "formation_energy_eV_per_atom": -0.706, "structure_is_from": "the Materials Project"}, {"formula": "NH4HCO3", "space_group": "Pccn", "share_of_atoms": 0.128, "formation_energy_eV_per_atom": -0.965, "structure_is_from": "the Materials Project"}, {"formula": "N2", "space_group": "P4_2/mnm", "share_of_atoms": 0.026, "formation_energy_eV_per_atom": -0.047, "structure_is_from": "the Materials Project"}], "energy_above_that_mixture_meV_per_atom": 416}, "measured": ["Measured at an unlisted temperature: a = 10.656 Å, b = 19.538 Å, c = 7.816 Å and β = 105.62° (Acta Crystallographica E, 2006; COD 2211244). The relaxed volume is 6.4% smaller. In the measured cell, the relaxed fractional coordinates put every atom but H within 0.13 Å of its measured place, and every H within 0.31 Å. A measured place of H is often rough, above all where it was found with X-rays, which hardly see H and put it too near the atom that it is bonded to. One Cl atom's 4 nearest O in the measured crystal lie at a mean of 1.40 Å, and in the relaxed one the same atoms lie at a mean of 1.45 Å. Either the calculation or the measurement may be at fault, since published coordinates are often much less sure than the cell."], "notes_on_the_results": {"notes": ["DFT reaches this structure both by itself and after a learned potential has taken the relaxation's first steps. No distortion of lower symmetry was looked for, except any that an order of spins or orbitals brings, so the crystal may be unstable against one.", "Its volume ends 6% smaller than in the measured structure from which it began. The calculation leaves out thermal and zero-point expansion.", "The strongest bonds, judged by their lengths, form separate C₁₅H₁₄N₅ and ClO₄ groups, and the shortest contact between those is H–O at 1.91 Å. Between atoms other than H it is O–N at 2.91 Å.", "No moments survive from a start with parallel spins.", "The band gap is direct, at the zone-boundary point k = (0.5, 0.5, 0). The valence bands are as high at a point near k = (0.5, 0, 0.2), to within 0.01 eV. Here k is in the reciprocal axes of the conventional cell."]}, "run_times": {"relaxation_and_ground_state": ["The learned potential PET-MAD, first guess at the structure, which DFT may not use (78 atoms): 59 s on 4 vCPUs (AMD EPYC).", "r²SCAN+rVV10 single point, 2 runs (78 atoms, 12 k-points, spin-polarised): 12 s each on 16 vCPUs (AMD EPYC).", "r²SCAN+rVV10 relaxation, 5 runs (78 atoms): from 10 s (20 k-points, 2 steps) to 45 s (12 k-points, 16 steps) on 16 vCPUs, summing to 2.2 min.", "r²SCAN+rVV10 single point with band energies, 2 runs (78 atoms, 20 k-points): 32 s (bands at 12 k-points) and 46 s (bands at 47 k-points) on 16 vCPUs (Intel Xeon).", "Together these used 67 vCPU-minutes."]}}